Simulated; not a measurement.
{"material": "amorphous La₄₀Al₃₈Ge₂₂ oxide", "family": "optical oxide films and glasses", "design": {"base": "Ge", "second": "La", "second_percent": 40, "third": "Al", "third_percent": 38, "fourth": null, "fourth_percent": 0}, "nominal_atomic_percent": {"Al": 14.56, "Ge": 8.43, "La": 15.33, "O": 61.69}, "method": "One cell of this glass, which learned potentials quenched from the melt and DFT then relaxed. One cell's values scatter about the glass's. Springs kept the hot anions from pairing. So fast a quench leaves more disorder than a real glass has, and the composition may really crystallise or unmix. VASP then calculated the cells in r²SCAN+rVV10 at one k-point, without spin. A cell counts as relaxed if no force is over 0.15 eV/Å. A learned potential proposes how the ions follow a strain or a field, and directions in which it slides are pinned. That can leave one cell's modulus a fifth too high. The moduli are Voigt's averages, an upper bound. Neighbours are counted within 1.32 times the cation's usual distance to its three nearest anions, and their means are over the cations. The mean bond length averages each kind of bond's median. The formation energy is from the elements' crystals and molecules, whose runs had their own cutoff and k-meshes, with no correction. The electrons' responses are plain r²SCAN's. The spectrum is of independent electrons on a finer mesh, with the empty bands raised by HSE06's shift. Tauc's line is fitted where α is 30,000 to 200,000 per cm, and no gap is given where it ends well below the cells' lowest transitions. The index is at 633 nm, from ε∞ in a finite field, with that spectrum's dispersion.", "check_against_measurements": {"summary": "Against measurements on dense films and bulk glasses of oxides and oxynitrides, this method's mean error, and its root-mean-square error in a change, were: density 1% low and 5% (45 cases); Young's modulus 18% low and 21% (29 cases); index 1% high and 3% (34 cases); dielectric constant κ 3% low and 37% (76 cases); Tauc gap 13% low and 23% (31 cases, and 1 with no value). Over amorphous materials of all sorts, they were 1% high and 2% for 50 bond lengths, and 1% high and 13% for 53 coordination numbers. No formation energy or thermal conductivity was compared.", "properties": {"density": {"bar": "met", "least_change_taken_as_resolved": "12%"}, "Young's modulus": {"bar": "missed, with an error in a change of 21% (23% among films), against a bar of 11% and 64% for predicting no change", "least_change_taken_as_resolved": "26%"}, "refractive index": {"bar": "missed, with an error in a change of 4.1% among films, against a bar of 3.5% and 19% for predicting no change", "least_change_taken_as_resolved": "7%"}, "dielectric constant κ": {"bar": "missed, with an error in a change of 37% (45% among films), against a bar of 15% and 90% for predicting no change", "least_change_taken_as_resolved": "57%"}, "Tauc gap": {"bar": "missed, with an error in a change of 23%, against a bar of 9% and 39% for predicting no change", "least_change_taken_as_resolved": "26%"}, "mean bond length": {"bar": "missed, with an error in a change of 2.7% among films, against a bar of 2% and 22% for predicting no change", "least_change_taken_as_resolved": "4%"}, "mean coordination number": {"bar": "missed, with an error in a change of 13% (15% among films), against a bar of 10% and 69% for predicting no change", "least_change_taken_as_resolved": "17%"}}}, "atoms_in_the_cell": {"Al": 15, "Ge": 8, "La": 15, "O": 61}, "density_g_per_cm3": 4.66, "youngs_modulus_gpa": 88.041, "mean_coordination": 5.289, "mean_bond_length_angstrom": 2.155, "formation_energy_ev_per_atom": -3.122, "static_dielectric_constant": 12.613, "refractive_index": 1.818, "tauc_gap_ev": 5.706, "bulk_modulus_gpa": 76.922, "shear_modulus_gpa": 33.623, "electronic_dielectric_constant": 3.233, "hse06_gap_between_levels_at_gamma_ev": 5.075, "failures": [], "structure_from_the_learned_potential": {"cubic_cell_side_angstrom": 11.312, "positions_angstrom": {"Al": [[3.151, 2.133, 4.593], [10.994, 2.695, 9.538], [9.234, 1.379, 5.219], [6.131, 6.609, 3.866], [8.401, 4.328, 10.602], [1.47, 8.185, 7.959], [4.26, 0.241, 6.599], [10.686, 8.931, 3.757], [0.573, 0.285, 3.489], [6.231, 5.965, 0.774], [6.234, 5.817, 6.984], [2.201, 10.429, 10.275], [5.794, 8.765, 0.155], [10.788, 10.375, 9.39], [5.82, 10.829, 9.075]], "Ge": [[5.798, 9.806, 3.043], [6.899, 1.816, 0.165], [0.181, 5.707, 4.426], [10.299, 9.045, 6.648], [2.387, 2.549, 10.485], [11.203, 6.854, 9.751], [3.062, 6.176, 3.292], [3.98, 3.881, 1.835]], "La": [[8.11, 8.045, 9.375], [7.144, 9.305, 5.979], [2.939, 9.148, 5.215], [4.233, 7.463, 8.942], [9.501, 4.506, 7.311], [10.185, 2.691, 2.101], [3.638, 0.434, 1.586], [9.37, 6.435, 1.746], [5.378, 3.142, 8.485], [8.549, 0.781, 8.319], [0.73, 1.327, 6.865], [8.934, 10.524, 1.031], [2.173, 4.866, 7.097], [1.183, 8.667, 1.351], [6.413, 1.502, 3.925]], "O": [[4.612, 5.182, 7.492], [10.623, 4.721, 3.304], [10.925, 0.969, 9.157], [1.959, 5.615, 4.56], [2.886, 7.52, 7.009], [9.328, 3.263, 9.484], [5.706, 8.349, 3.998], [8.506, 1.562, 0.778], [2.684, 0.821, 10.278], [9.638, 9.409, 5.032], [5.298, 9.834, 1.396], [0.736, 2.93, 10.921], [9.768, 5.997, 9.286], [0.423, 3.458, 8.127], [7.342, 10.575, 3.244], [11.23, 7.01, 0.166], [4.156, 2.875, 3.268], [5.132, 7.144, 0.054], [7.019, 6.41, 2.349], [11.108, 7.233, 3.676], [6.659, 0.648, 10.168], [2.773, 7.848, 3.017], [8.97, 8.052, 7.149], [10.935, 0.474, 2.039], [2.134, 1.11, 3.507], [5.425, 4.465, 1.151], [2.715, 5.117, 1.922], [11.095, 8.474, 8.913], [5.258, 9.422, 9.922], [2.16, 2.933, 5.787], [3.173, 3.466, 9.238], [10.887, 0.882, 4.802], [6.876, 3.278, 10.486], [2.443, 9.322, 8.934], [9.161, 10.277, 9.988], [7.165, 10.187, 8.141], [0.531, 10.197, 10.772], [4.919, 9.951, 6.294], [8.588, 2.271, 3.852], [0.659, 8.593, 6.405], [3.279, 2.705, 0.702], [9.341, 4.355, 0.771], [11.201, 5.534, 6.114], [6.834, 6.327, 5.42], [7.156, 4.425, 7.602], [4.904, 0.721, 8.167], [7.54, 8.675, 0.29], [2.548, 11.247, 6.307], [6.318, 7.301, 7.974], [4.614, 1.647, 5.561], [7.567, 5.876, 10.917], [0.887, 9.853, 3.643], [10.433, 10.563, 7.54], [1.427, 6.554, 8.922], [4.578, 10.924, 3.643], [5.813, 1.501, 1.479], [7.846, 0.457, 5.852], [4.632, 5.724, 3.817], [9.644, 2.246, 6.704], [10.089, 8.862, 2.107], [2.868, 9.877, 0.489]]}}, "structure_relaxed_by_dft": {"cubic_cell_side_angstrom": 11.296, "positions_angstrom": {"Al": [[3.161, 2.118, 4.571], [10.972, 2.657, 9.513], [9.223, 1.314, 5.172], [6.142, 6.617, 3.868], [8.527, 4.464, 10.505], [1.409, 8.103, 7.977], [4.257, 0.239, 6.557], [10.65, 8.894, 3.762], [0.597, 0.256, 3.482], [6.243, 5.998, 0.748], [6.245, 5.812, 6.989], [2.162, 10.405, 10.276], [5.721, 8.808, 0.144], [10.757, 10.341, 9.375], [5.781, 10.899, 9.066]], "Ge": [[5.842, 9.812, 3.038], [6.939, 1.931, 0.134], [0.2, 5.684, 4.449], [10.248, 8.975, 6.642], [2.368, 2.531, 10.465], [11.141, 6.757, 9.776], [3.067, 6.17, 3.294], [3.977, 3.885, 1.808]], "La": [[8.101, 8.077, 9.414], [7.092, 9.238, 6.039], [2.883, 9.102, 5.237], [4.244, 7.54, 8.876], [9.505, 4.446, 7.261], [10.238, 2.694, 2.047], [3.65, 0.433, 1.597], [9.361, 6.394, 1.804], [5.406, 3.15, 8.561], [8.549, 0.778, 8.289], [0.733, 1.314, 6.834], [8.944, 10.542, 1.038], [2.202, 4.827, 7.115], [1.163, 8.63, 1.366], [6.416, 1.54, 3.877]], "O": [[4.633, 5.2, 7.535], [10.612, 4.672, 3.351], [10.934, 0.93, 9.129], [1.977, 5.601, 4.571], [2.835, 7.459, 7.022], [9.306, 3.205, 9.43], [5.784, 8.364, 4.021], [8.538, 1.59, 0.737], [2.67, 0.801, 10.263], [9.58, 9.343, 5.03], [5.168, 9.745, 1.457], [0.712, 2.906, 10.91], [9.706, 5.84, 9.351], [0.436, 3.42, 8.11], [7.385, 10.611, 3.098], [11.182, 6.963, 0.199], [4.15, 2.88, 3.248], [5.152, 7.157, 11.26], [7.003, 6.422, 2.341], [11.093, 7.201, 3.678], [6.624, 0.848, 10.039], [2.782, 7.85, 3.027], [8.932, 7.97, 7.16], [10.964, 0.466, 2.023], [2.154, 1.088, 3.478], [5.404, 4.513, 1.122], [2.702, 5.121, 1.916], [10.997, 8.375, 8.932], [5.147, 9.544, 9.943], [2.157, 2.917, 5.758], [3.16, 3.454, 9.219], [10.878, 0.808, 4.796], [6.935, 3.435, 10.499], [2.355, 9.288, 8.926], [9.127, 10.273, 9.97], [7.118, 10.182, 8.174], [0.492, 10.141, 10.761], [4.847, 9.877, 6.368], [8.614, 2.234, 3.808], [0.628, 8.524, 6.415], [3.271, 2.696, 0.692], [9.434, 4.379, 0.721], [11.203, 5.536, 6.143], [6.846, 6.302, 5.418], [7.172, 4.425, 7.604], [4.883, 0.774, 8.111], [7.461, 8.79, 0.278], [2.542, 11.241, 6.237], [6.329, 7.33, 7.939], [4.626, 1.639, 5.521], [7.643, 5.974, 10.956], [0.875, 9.806, 3.653], [10.402, 10.499, 7.535], [1.373, 6.478, 8.929], [4.667, 10.958, 3.686], [5.825, 1.542, 1.416], [7.821, 0.42, 5.82], [4.641, 5.742, 3.829], [9.632, 2.21, 6.647], [10.057, 8.823, 2.112], [2.815, 9.875, 0.513]]}}, "run_times": ["melt and quench on the learned potential PET-MAD-S 1.6 (with VASP's single points, to correct its pressure), 6 runs (99 to 102 atoms): 7,802 to 11,258 s each on 4 vCPUs (AMD EPYC).", "r²SCAN+rVV10 relaxation in VASP, 6 runs (99 to 102 atoms): 672 to 7,399 s each on 16 vCPUs (AMD EPYC).", "r²SCAN response to a field in VASP, 4 runs (99 to 102 atoms): 1,150 to 3,312 s each on 16 vCPUs (AMD EPYC, Intel Xeon).", "r²SCAN+rVV10 force constants in VASP, 4 runs (99 to 102 atoms): 1,756 to 2,654 s each on 16 vCPUs (AMD EPYC).", "r²SCAN+rVV10 elastic constants in VASP, 6 runs (99 to 102 atoms): 2,235 to 8,581 s each on 16 vCPUs (AMD EPYC, Intel Xeon).", "HSE06 levels in VASP, 4 runs (99 to 102 atoms): 271 to 465 s each on 16 vCPUs (AMD EPYC, Intel Xeon).", "r²SCAN optical spectrum in VASP, 4 runs (99 to 102 atoms): 758 to 1,838 s each on 16 vCPUs (AMD EPYC, Intel Xeon)."]}